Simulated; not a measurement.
{"formula": "NaInGe2Cl6", "space_group": "C2/c", "property": "relaxed structure and formation energy", "method": {"name": "r²SCAN+rVV10", "program": "dft"}, "notes": ["A learned potential took the relaxation's first steps, and DFT finished it. No distortion of lower symmetry was looked for, except any that an order of spins or orbitals brings, so the crystal may be unstable against one.", "The hull is built from a list of measured and predicted phases of these elements, in the same method. Most of those were relaxed by a learned potential and then loosely by DFT, which in a few left the potential's cell as it was.", "A label such as Cl1 counts that element's sites, in the structure's order.", "The formation energy is relative to bcc Na, fcc In, diamond Ge and Cl₂ molecules.", "Our list of phases has no other structure of this formula, so none was compared.", "The gap of a halide in r²SCAN+rVV10 is typically 25 to 35% too narrow, by our tests."], "values": {"formation_energy_eV_per_atom": -1.175, "energy_above_hull_meV_per_atom": 129, "cohesive_energy_eV_per_atom": 3.15, "band_gap_eV": 3.4, "gap_is_direct": false, "least_direct_gap_eV": 3.45, "density_g_per_cm3": 2.93, "volume_Å3_per_atom": 28.06, "magnetic_order": "none", "dimensions_of_bonding": 3, "is_polar": false, "nearest_neighbours_Å": {"Ge–Cl": 2.32, "Na–Cl": 2.82, "In–Cl": 3.15}, "neighbours": {"Na": "6 Cl (2 at 2.82, 2 at 2.85 and 2 at 2.93 Å)", "In": "6 Cl (2 at 3.15, 2 at 3.21 and 2 at 3.25 Å)", "Ge": "3 Cl (1 at 2.32, 1 at 2.34 and 1 at 2.40 Å) [GeCl₃ trigonal pyramid]", "Cl1": "1 Ge at 2.34 Å, 1 Na at 2.82 Å and 1 In at 3.25 Å", "Cl2": "1 Ge at 2.32 Å, 1 Na at 2.85 Å and 1 In at 3.21 Å", "Cl3": "1 Ge at 2.40 Å, 1 Na at 2.93 Å and 1 In at 3.15 Å"}, "shortest_distances_of_other_pairs_Å": {"Na–Ge": 3.95, "In–Ge": 3.98}, "lowest_mixture_of_other_formulas": [{"formula": "Na3InCl6", "space_group": "P-31c", "share_of_atoms": 0.333, "formation_energy_eV_per_atom": -1.877, "structure_is_from": "the Materials Project"}, {"formula": "InCl3", "space_group": "C2/m", "share_of_atoms": 0.267, "formation_energy_eV_per_atom": -1.461, "structure_is_by_analogy": true}, {"formula": "GeCl4", "space_group": "P2_1/c", "share_of_atoms": 0.25, "formation_energy_eV_per_atom": -1.155, "structure_is_from": "the Materials Project"}, {"formula": "Ge", "share_of_atoms": 0.15}], "energy_above_that_mixture_meV_per_atom": 129}, "structure": {"cell": {"a": 14.359, "b": 9.048, "c": 11.071, "beta": 128.71}, "sites": [["Na", "4e", 0, 0.1902, 0.25], ["In", "4e", 0, 0.6907, 0.25], ["Ge", "8f", 0.1978, 0.0342, 0.1441], ["Cl", "8f", 0.0871, 0.1846, 0.5594], ["Cl", "8f", 0.1189, 0.4141, 0.2109], ["Cl", "8f", 0.1806, 0.043, 0.9146]], "relaxed_in": "r²SCAN+rVV10", "before_relaxation": {"source": "a calculated one from the Alexandria database", "space_group": "C2/c", "cell": {"a": 14.963, "b": 9.391, "c": 11.414, "beta": 126.23}, "sites": [["Na", "4e", 0, 0.19, 0.25], ["In", "4e", 0, 0.6935, 0.25], ["Ge", "8f", 0.1871, 0.0133, 0.1302], ["Cl", "8f", 0.0808, 0.1983, 0.5496], ["Cl", "8f", 0.138, 0.4059, 0.2508], ["Cl", "8f", 0.1603, 0.044, 0.9011]]}}, "notes_on_the_results": {"notes": ["Through its 6 Cl, Na shares edges with 2 In and 2 Ge, and corners with 2 In and 2 Ge. Through its 6 Cl, In shares edges with 2 Na, and corners with 2 Na and 6 Ge. Through its 3 Cl, Ge shares an edge with 1 Na, and corners with 1 Na and 3 In.", "No moments survive from a start with parallel spins.", "The band gap is indirect, from a point near k = (0.57, 0, −0.06) to Γ. At their nearest, the two edges' k-points lie 0.29 Å⁻¹ apart. The least direct gap lies at a point near k = (0.27, 0, 0). Here k is in the reciprocal axes of the conventional cell."], "on_the_method": {"known_error": "On compounds with a large volume per atom in our tests, it missed measured formation enthalpies by 0.06 eV per atom and volumes by 1.7% on average. Its competing phases and elements may have used any of our builds. Put on one zero, their energies agreed within 0.13 meV per atom in nine of ten, but about one magnetic run in fifty ended in another state."}}, "run_times": {"relaxation_and_ground_state": ["The learned potential PET-MAD, first guess at the structure, which DFT may not use (20 atoms): 16 s on 4 vCPUs (AMD EPYC).", "r²SCAN+rVV10 single point (20 atoms, 18 k-points, spin-polarised): 14 s on 16 vCPUs (Intel Xeon).", "r²SCAN+rVV10 relaxation, 2 runs (20 atoms): 13 s (18 k-points, 9 steps) and 16 s (72 k-points, 2 steps) on 16 vCPUs (Intel Xeon).", "r²SCAN+rVV10 single point with band energies, 3 runs (20 atoms, 18 k-points): from 5 s (bands at 17 k-points) to 23 s (bands at 60 k-points) on 16 vCPUs (Intel Xeon), summing to 38 s.", "Together these used 23 vCPU-minutes."]}}